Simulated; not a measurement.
{"formula": "Sr3Co4Si4", "space_group": "I-43m", "property": "Bader charges", "method": {"name": "r²SCAN, with Bader's analysis of the density", "program": "our DFT code", "known_error": "In our tests on over 100 crystals, our DFT code's and VASP's mean charges of an element differed by 0.01 e in the median, and by about 0.3 e at most, in perchlorates, where our DFT code's match a calculation with all the electrons."}, "notes": ["A Bader charge is not an oxidation state: in a salt it's usually smaller, and in an alloy it also counts how the atoms share the space.", "Our own script averages the atoms' charges, and gives any maximum of the density on a bond between two like atoms of a non-metal or metalloid to those atoms.", "Electrons between the atoms, as in an electride, count as an atom's unless the density has a maximum there.", "The remaining notes are on the crystal's structure and ground state.", "r²SCAN puts the magnetic metals Cr, Fe and Co too low in energy beside many of their compounds, so one that has been made can seem unstable, most of all where that element is among its competing phases."], "caution": "The crystal's structure or ground state is in some doubt; see the notes after the results.", "structure": {"cell": {"a": 7.331}, "sites": [["Sr", "6b", 0, 0.5, 0.5], ["Co", "8c", 0.1306, 0.1306, 0.1306], ["Si", "8c", 0.3156, 0.3156, 0.3156]], "relaxed_in": "r²SCAN", "starting_structure": "a calculated one from the Alexandria database"}, "values": {"mean_charges_e": {"Sr": 1.3, "Co": -0.46, "Si": -0.51}, "mean_basin_volumes_Å3": {"Sr": 17.5, "Co": 15.2, "Si": 21.0}}, "ground_state": {"method": "r²SCAN", "program": "our DFT code", "energy_above_hull_meV_per_atom": 84, "magnetic_order": "antiferromagnetic"}, "notes_on_the_results": {"notes": ["The remaining notes are on the crystal's structure and ground state.", "DFT often gives a metal weak moments that the real one lacks, so this one's may not be real."]}, "run_times": {"this_property": ["Our DFT code, r²SCAN single point with Bader charges (22 atoms, 256 k-points, spin-polarised): 36 s on 16 vCPUs (AMD EPYC)."]}}